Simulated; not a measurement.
{"formula": "NiReF6", "space_group": "P-1", "property": "effective masses", "method": {"name": "r²SCAN+U+rVV10 without spin–orbit coupling or phonons, as the bare bands' conductivity masses, averaged over each edge's carriers at 300 K", "program": "The DFT code and BoltzTraP2 26.3.1"}, "notes": ["A carrier's mass is the harmonic mean over directions.", "The distance to the next band is the least at one k-point, among the states within 0.1 eV of the edge.", "Spin–orbit coupling on its heavy atoms can change the masses markedly.", "The moments are held in their order, which a real crystal may have lost at 300 K. Another order, even of nearly the same energy, can halve or double a heavy mass.", "Values are capped at 50 mₑ. A heavier mass is only rough, and the interpolation's noise can make it far too light.", "These masses can depend strongly on the U, and with the same U two codes differed by a quarter in one of our tests. Real carriers in such a crystal may hop as small polarons, which are left out.", "The remaining notes are on the crystal's structure and ground state.", "The crystal's structure is within 0.1 Å of space group C2/m.", "With spin–orbit coupling a gap in r²SCAN+U+rVV10 is usually too narrow, so it needn't be nearer the real one than the gap without.", "The magnetic orders were compared without spin–orbit coupling, which is strong on Re, and can change which is lowest.", "r²SCAN+U+rVV10 can choose the wrong magnetic order, or give one to a crystal that really has none."], "caution": "Some of these results are doubtful; see the notes after them.", "structure": {"cell": {"a": 4.715, "b": 4.719, "c": 5.616, "alpha": 95.78, "beta": 96.29, "gamma": 119.88}, "sites": [["Ni", "1a", 0, 0, 0], ["Re", "1b", 0, 0, 0.5], ["F", "2i", 0.0061, 0.3082, 0.2853], ["F", "2i", 0.3087, 0.0065, 0.2875], ["F", "2i", 0.3085, 0.308, 0.7953]], "relaxed_in": "r²SCAN+U+rVV10 (U = 2.4 eV on Ni)", "starting_structure": "a calculated one from the Alexandria database"}, "values": {"electron_mass_mₑ": 7.3, "electron_masses_by_direction_mₑ": {"at 12° from c": 3.3, "at 18° from b": 9.4, "normal to the bc plane": "over 50"}, "electron_density_of_states_mass_mₑ": 7.8, "effective_density_of_conduction_states_at_300_K_per_cm3": 5.4e+20, "distance_to_the_next_conduction_band_of_its_spin_eV": 0.17, "hole_mass_mₑ": 11, "hole_masses_by_direction_mₑ": {"along c": 6.0, "at 7° from b": 9.8, "normal to the bc plane": "over 50"}, "hole_density_of_states_mass_mₑ": 11, "effective_density_of_valence_states_at_300_K_per_cm3": 9.3e+20, "distance_to_the_next_valence_band_of_its_spin_eV": 0.01}, "ground_state": {"method": "r²SCAN+U+rVV10", "program": "dft", "energy_above_hull_meV_per_atom": 200, "magnetic_order": "antiferromagnetic"}, "notes_on_the_results": {"notes": ["Electrons: 3.34 mₑ at 12° from c, 9.40 at 18° from b and 260 normal to the bc plane, with a harmonic mean of 7.32. Their density-of-states mass, with all bands and valleys, is 7.78 mₑ. At the edge's own wavevector, the next band of its spin lies 0.32 eV higher. Among the states within 0.1 eV of the edge, that vertical distance falls to about 0.17 eV.", "Holes: 5.96 mₑ along c, 9.77 at 7° from b and 1200 normal to the bc plane, with a harmonic mean of 11.1. Their density-of-states mass, with all bands and valleys, is 11.1 mₑ. At the edge's own wavevector, the next band of its spin lies 0.13 eV lower. Among the states within 0.1 eV of the edge, that vertical distance falls to about 0.01 eV.", "The magnetic cell is twice as large as the crystal's primitive cell. That folds the bands, so the next band can be the same one, brought from another wavevector.", "The remaining notes are on the crystal's structure and ground state.", "The crystal's relaxation began in space group C2/m with 8 atoms in the primitive cell, and didn't keep that symmetry.", "The crystal lies 200 meV per atom above another structure of this formula, one built by analogy with a form of NiTcF₆, in space group R-3.", "The crystal has moments on Re, which has no U, and in our tests on such compounds the gap in r²SCAN+U+rVV10 was typically a third of HSE06's."], "on_the_method": {"known_error": "We have no test on magnets or on bands as narrow as its electrons' and holes', whose masses depend strongly on the functional and the U, and whose real carriers often hop as small polarons."}}, "run_times": {"this_property": ["r²SCAN+U+rVV10 single point with band energies, 5 runs (16 atoms, 224 k-points, spin-polarised): from 42 s to 82 s (both of those: bands at 320 k-points) on 16 vCPUs (Intel Xeon), summing to 4.6 min.", "BoltzTraP2, band interpolation and Boltzmann transport (16 atoms, 16 bands, 496 irreducible k-points): 13 s on 4 vCPUs (AMD EPYC).", "Together these used 74 vCPU-minutes."]}}